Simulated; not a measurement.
{"material": "amorphous Ge₁₅Se₈₅", "family": "infrared chalcogenide glasses", "design": {"base": "Se", "second": "Ge", "second_percent": 15, "third": null, "third_percent": 0, "fourth": null, "fourth_percent": 0}, "nominal_atomic_percent": {"Ge": 15.0, "Se": 85.0}, "method": "One cell of this glass, which learned potentials quenched from the melt and DFT then relaxed. One cell's values scatter about the glass's. The melts were cooled under a load, which was chosen to bring six trial glasses near their measured densities. So fast a quench leaves more disorder than a real glass has, and the composition may really crystallise or unmix. VASP then calculated the cells in r²SCAN+rVV10 at one k-point, without spin. A cell counts as relaxed if no force is over 0.15 eV/Å. A learned potential proposes how the ions follow a strain or a field, and directions in which it slides are pinned. That can leave one cell's modulus a fifth too high. The moduli are Voigt's averages, an upper bound. Neighbours are counted within 0.4 Å of the sum of their covalent radii but not across four-membered rings, and their means are over the atoms. The mean bond length averages each kind of bond's median. The formation energy is from the elements' crystals and molecules, whose runs had their own cutoff and k-meshes, with no correction. The electrons' responses are plain r²SCAN's. The spectrum is of independent electrons on a finer mesh, with the empty bands raised by HSE06's shift. Tauc's line is fitted where α is 100,000 to 400,000 per cm. The index is at 1550 nm, from that spectrum alone. The index leaves out the defects' absorption, below the Tauc gap or under 0.25 eV in r²SCAN. A nearly gapless cell's index can be a fifth from the others'.", "check_against_measurements": {"summary": "Against measurements on chalcogenide films and glasses, this method's mean error, and its root-mean-square error in a change, were: density 3% low and 4% (32 cases, and 1 with no value); Young's modulus 14% low and 20% (32 cases); index 7% high and 11% (18 cases); dielectric constant κ 4% high and 24% (8 cases, and 2 with no value); Tauc gap 22% low and 29% (27 cases). Over amorphous materials of all sorts, they were 1% high and 2% for 50 bond lengths, and 1% high and 13% for 53 coordination numbers. Between like materials the Tauc gap did no better than predicting no change. There were too few cases to judge dielectric constant κ. No formation energy or thermal conductivity was compared.", "properties": {"density": {"bar": "met", "least_change_taken_as_resolved": "10%"}, "Young's modulus": {"bar": "missed, with an error in a change of 20%, against a bar of 13% and 44% for predicting no change", "least_change_taken_as_resolved": "22%"}, "refractive index": {"bar": "missed, with an error in a change of 11%, against a bar of 3.5% and 22% for predicting no change", "least_change_taken_as_resolved": "13%"}, "mean bond length": {"bar": "missed, with an error in a change of 2.7% among films, against a bar of 2% and 22% for predicting no change", "least_change_taken_as_resolved": "4%"}, "mean coordination number": {"bar": "missed, with an error in a change of 13% (15% among films), against a bar of 10% and 69% for predicting no change", "least_change_taken_as_resolved": "17%"}}, "failed": {"Tauc gap, between like materials": "an error in a change of 29%, against a bar of 9% and 24% for predicting no change"}}, "atoms_in_the_cell": {"Ge": 15, "Se": 85}, "density_g_per_cm3": 4.256, "youngs_modulus_gpa": 13.199, "mean_coordination": 2.3, "mean_bond_length_angstrom": 2.371, "formation_energy_ev_per_atom": -0.055, "static_dielectric_constant": 7.879, "refractive_index": 2.554, "tauc_gap_ev": 1.579, "bulk_modulus_gpa": 9.843, "shear_modulus_gpa": 5.17, "electronic_dielectric_constant": 6.465, "hse06_gap_between_levels_at_gamma_ev": 1.722, "failures": [], "structure_from_the_learned_potential": {"cubic_cell_side_angstrom": 14.518, "positions_angstrom": {"Ge": [[2.039, 12.936, 10.056], [5.772, 13.24, 1.09], [13.218, 6.84, 6.369], [13.145, 0.903, 5.92], [0.513, 3.783, 6.956], [10.879, 10.695, 10.684], [8.268, 4.89, 12.48], [9.686, 1.691, 13.558], [3.436, 10.829, 11.752], [6.137, 10.698, 3.628], [2.918, 5.605, 14.416], [3.291, 8.828, 4.228], [11.347, 12.868, 4.623], [11.278, 3.95, 11.333], [0.517, 0.832, 8.932]], "Se": [[4.639, 8.787, 11.39], [11.075, 1.872, 5.162], [6.415, 9.449, 10.035], [7.378, 11.203, 11.419], [10.45, 12.489, 6.786], [12.674, 11.79, 9.552], [0.073, 11.791, 13.745], [10.484, 5.265, 13.135], [12.777, 4.615, 7.195], [6.028, 0.004, 3.117], [7.86, 8.411, 13.132], [11.123, 11.143, 2.985], [7.847, 0.155, 6.322], [14.173, 8.337, 7.992], [6.847, 13.985, 13.62], [1.297, 10.772, 10.686], [1.53, 1.307, 1.513], [13.405, 10.645, 2.688], [10.305, 4.805, 9.319], [8.125, 5.305, 10.132], [9.6, 8.481, 0.239], [14.329, 1.157, 14.5], [11.135, 2.641, 0.682], [0.794, 0.122, 11.167], [12.371, 0.745, 1.298], [7.999, 11.293, 4.937], [10.179, 4.929, 3.513], [0.756, 9.862, 6.594], [5.44, 6.459, 7.928], [12.849, 8.113, 11.43], [4.16, 7.038, 1.299], [4.412, 3.803, 13.999], [1.752, 13.646, 7.815], [7.497, 1.355, 9.765], [2.707, 10.901, 3.229], [12.089, 10.885, 7.471], [3.347, 10.908, 14.166], [7.569, 2.766, 13.275], [13.593, 4.302, 11.511], [8.457, 7.781, 2.114], [8.888, 8.979, 7.704], [4.318, 12.771, 10.711], [8.984, 11.994, 9.961], [1.919, 5.561, 6.352], [5.608, 8.429, 4.029], [1.233, 3.484, 2.454], [12.684, 12.742, 12.783], [10.706, 8.362, 10.329], [6.749, 4.921, 4.63], [3.576, 3.02, 11.94], [2.015, 6.683, 12.502], [0.367, 6.352, 4.721], [0.603, 2.046, 5.346], [3.618, 5.567, 9.034], [0.809, 4.765, 0.592], [3.527, 13.173, 0.2], [14.377, 12.42, 1.48], [13.056, 7.558, 14.413], [11.415, 7.939, 5.242], [13.644, 13.392, 4.835], [8.841, 1.783, 7.928], [4.351, 12.071, 4.422], [9.423, 7.19, 6.287], [6.705, 11.065, 1.37], [5.321, 3.592, 3.259], [12.764, 0.931, 8.264], [6.778, 6.391, 13.568], [13.801, 6.326, 10.294], [12.822, 7.382, 2.264], [6.215, 13.714, 7.663], [0.722, 8.259, 13.721], [2.287, 7.207, 2.829], [8.612, 5.431, 1.86], [10.827, 1.611, 11.461], [9.134, 13.983, 14.22], [5.411, 1.197, 8.675], [12.317, 5.077, 2.58], [6.877, 2.074, 2.373], [6.6, 4.588, 6.929], [10.259, 0.248, 3.661], [11.143, 10.974, 13.026], [1.525, 2.962, 8.913], [2.954, 9.011, 6.57], [4.949, 3.932, 10.321], [7.112, 10.287, 6.884]]}}, "structure_relaxed_by_dft": {"cubic_cell_side_angstrom": 14.493, "positions_angstrom": {"Ge": [[2.004, 12.904, 10.158], [5.783, 13.1, 1.28], [13.156, 6.78, 6.398], [13.167, 0.92, 5.832], [0.539, 3.769, 6.912], [11.055, 10.652, 10.536], [8.182, 4.899, 12.386], [9.521, 1.68, 13.572], [3.474, 10.822, 11.888], [6.318, 10.483, 3.776], [2.894, 5.829, 14.398], [3.394, 8.76, 4.391], [11.44, 12.837, 4.561], [11.23, 3.921, 11.31], [0.54, 0.812, 8.87]], "Se": [[4.909, 8.994, 11.198], [11.065, 1.846, 5.128], [6.194, 10.204, 9.693], [7.579, 11.487, 11.224], [10.536, 12.464, 6.708], [12.886, 11.678, 9.391], [0.144, 11.926, 13.698], [10.399, 5.322, 13.025], [12.744, 4.536, 7.187], [5.999, 14.428, 3.272], [7.77, 8.494, 13.009], [11.234, 11.155, 2.865], [7.689, 0.083, 6.28], [14.12, 8.295, 8.024], [6.702, 13.917, 13.746], [1.348, 10.7, 10.763], [1.43, 1.466, 0.897], [13.521, 10.697, 2.57], [10.277, 4.691, 9.256], [8.049, 5.112, 10.003], [9.569, 8.452, 0.088], [13.972, 1.425, 14.132], [10.806, 2.62, 0.851], [0.694, 0.148, 11.133], [12.237, 0.799, 1.167], [8.402, 10.762, 4.838], [10.07, 5.004, 3.504], [0.774, 9.798, 6.653], [5.368, 6.34, 8.007], [12.891, 8.036, 11.359], [4.181, 7.181, 1.366], [4.347, 3.985, 14.059], [1.786, 13.523, 7.872], [7.43, 1.227, 9.765], [2.958, 10.882, 3.416], [12.044, 10.756, 7.383], [3.381, 10.731, 14.308], [7.44, 2.809, 13.288], [13.555, 4.26, 11.521], [8.438, 7.875, 2.024], [8.402, 8.25, 7.752], [4.198, 12.921, 11.06], [9.299, 12.134, 9.847], [1.899, 5.6, 6.325], [5.704, 8.259, 4.296], [1.266, 3.429, 2.219], [12.653, 12.768, 12.758], [10.797, 8.313, 10.162], [6.573, 4.817, 4.701], [3.445, 3.05, 12.086], [2.093, 7.08, 12.522], [0.332, 6.372, 4.725], [0.653, 2.069, 5.263], [3.482, 5.591, 9.176], [0.763, 5.061, 0.662], [3.514, 12.98, 0.433], [14.457, 12.549, 1.472], [12.943, 7.559, 14.327], [11.399, 7.995, 5.317], [13.731, 13.371, 4.795], [8.805, 1.574, 7.913], [4.648, 11.941, 4.675], [9.249, 7.129, 5.947], [6.72, 10.92, 1.479], [5.232, 3.528, 3.226], [12.771, 0.943, 8.173], [6.693, 6.458, 13.413], [13.855, 6.22, 10.238], [12.704, 7.424, 2.215], [6.128, 13.545, 7.621], [0.631, 8.413, 13.877], [2.313, 7.269, 2.9], [8.492, 5.522, 1.857], [10.829, 1.581, 11.574], [9.048, 13.875, 14.064], [5.337, 1.032, 8.73], [12.238, 5.123, 2.617], [6.791, 2.006, 2.384], [6.38, 4.427, 7.011], [10.267, 0.203, 3.626], [11.285, 10.854, 12.894], [1.624, 2.915, 8.824], [2.973, 8.939, 6.718], [4.774, 3.927, 10.403], [7.538, 10.42, 6.963]]}}, "run_times": ["melt and quench on a learned NEP in LAMMPS, and an anneal on PET-MAD-S 1.6, 6 runs (100 atoms): 834 to 2,710 s each on 4 vCPUs (AMD EPYC, Intel Xeon).", "r²SCAN+rVV10 relaxation in VASP, 6 runs (100 atoms): 252 to 1,054 s each on 16 vCPUs (AMD EPYC, Intel Xeon).", "r²SCAN response to a field in VASP, 4 runs (100 atoms): 1,170 to 2,705 s each on 16 vCPUs (AMD EPYC, Intel Xeon).", "r²SCAN+rVV10 force constants in VASP, 4 runs (100 atoms): 428 to 719 s each on 16 vCPUs (AMD EPYC, Intel Xeon).", "r²SCAN+rVV10 elastic constants in VASP, 6 runs (100 atoms): 674 to 1,394 s each on 16 vCPUs (AMD EPYC, Intel Xeon).", "HSE06 levels in VASP, 4 runs (100 atoms): 200 to 323 s each on 16 vCPUs (AMD EPYC).", "r²SCAN optical spectrum in VASP, 4 runs (100 atoms): 406 to 716 s each on 16 vCPUs (AMD EPYC, Intel Xeon)."]}